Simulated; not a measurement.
{"formula": "BiOF", "space_group": "Pnma", "property": "orbital make-up of the electronic states", "method": {"name": "r²SCAN+rVV10, with Löwdin's projections of the states", "program": "our DFT code", "known_error": "In our tests on 61 crystals, our DFT code and VASP agreed within 0.05 eV on a centre and 1 point on a share nine times in ten, but another choice of orbitals often changes a share by 10 to 60% of itself, and typically moves a centre by 0.1 eV, or by 0.3 for an early metal's d and 0.7 for a metal's p."}, "notes": ["Our DFT code projects the states on free atoms' orbitals, made orthogonal by Löwdin's method, and our own script averages over energy, so counts and shares are approximate.", "A shell's centre is the mean energy of the middle 80% of its filled states, over all its element's atoms, and its marks are the means around their 10% and 90% points. Its count includes its share of the bonds, so a formally empty shell has one too.", "What a shell has below the lowest energy that is counted, as in the 2s bands of N, O and F, is left out, so its count can be short.", "Energies are from the valence-band top, and states are counted down to −12 eV, or −17 for Bi 6s. A shell may have gaps between its marks, so its centre is a mean and needn't be a level. Weight in a distant band can pull a mark far out, and the centre too.", "The shares of the highest filled and the lowest empty state are means over any states that are degenerate with them. Those within 0.3 eV can differ, since a flatter band nearby can outweigh that state.", "The rest of the states lies in shells that aren't named, such as most elements' outer s, or in no orbital, as between the atoms.", "These states are calculated without spin–orbit coupling, which would split Bi 6p.", "The remaining notes are on the crystal's structure and ground state.", "Without spin–orbit coupling, a wide gap in r²SCAN+rVV10 of an oxide of Bi is typically within about 10% of the measured edge of absorption.", "With spin–orbit coupling a gap in r²SCAN+rVV10 is usually too narrow, so it needn't be nearer the real one than the gap without."], "caution": "The crystal's structure or ground state is in some doubt; see the notes after the results.", "values": {"filled_shells": {"Bi 6s": {"electrons_per_atom": 1.8, "centre_eV": -7.97, "lower_mark_eV": -9.9, "upper_mark_eV": -0.7}, "Bi 6p": {"electrons_per_atom": 1.2, "centre_eV": -3.76, "lower_mark_eV": -5.1, "upper_mark_eV": -1.3}, "O 2p": {"electrons_per_atom": 5.0, "centre_eV": -2.37, "lower_mark_eV": -6.0, "upper_mark_eV": -0.4}, "F 2p": {"electrons_per_atom": 5.7, "centre_eV": -3.6, "lower_mark_eV": -5.0, "upper_mark_eV": -2.1}}, "shares_within_0.3_eV_of_the_valence_band_top_percent": {"O 2p": 68, "Bi 6s": 18, "F 2p": 7, "Bi 6p": 6, "the rest": 2}, "shares_within_0.3_eV_of_the_conduction_band_bottom_percent": {"Bi 6p": 70, "O 2p": 10, "F 2p": 5, "Bi 6s": 3, "the rest": 12}, "shares_of_the_highest_filled_state_percent": {"O 2p": 69, "Bi 6s": 19, "F 2p": 6, "Bi 6p": 5, "the rest": 2}, "shares_of_the_lowest_empty_state_percent": {"Bi 6p": 68, "O 2p": 11, "F 2p": 4, "Bi 6s": 3, "the rest": 14}}, "structure": {"cell": {"a": 6.227, "b": 3.742, "c": 7.329}, "sites": [["Bi", "4c", 0.2194, 0.25, 0.0888], ["O", "4c", 0.3626, 0.25, 0.4353], ["F", "4c", 0.4519, 0.25, 0.8328]], "relaxed_in": "r²SCAN+rVV10", "starting_structure": "a calculated one from the Materials Project"}, "ground_state": {"method": "r²SCAN+rVV10", "program": "our DFT code", "energy_above_hull_meV_per_atom": 14, "magnetic_order": "none"}, "notes_on_the_results": {"notes": ["The remaining notes are on the crystal's structure and ground state.", "The crystal lies 14 meV per atom above another structure of this formula, a measured one (COD 1008842) in space group P4/nmm."]}, "run_times": {"this_property": ["Our DFT code, r²SCAN+rVV10 single point with density of states (12 atoms, 112 k-points, 1,080-point k-mesh for the density of states): 16 s on 16 vCPUs (AMD EPYC)."]}}